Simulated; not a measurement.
{"formula": "C11H21AlO6", "space_group": "P-1", "property": "relaxed structure and formation energy", "method": {"name": "r²SCAN+rVV10", "program": "dft", "known_error": "On molecular and organic crystals with hydrogen in our tests, none with a Hubbard U, it put 14 formation energies 0.1 eV per atom below their measured enthalpies, and made volumes 5% too small, on average. Its competing phases and elements may have used any of our builds. Put on one zero, their energies agreed within 0.13 meV per atom in nine of ten, but about one magnetic run in fifty ended in another state."}, "notes": ["The hull is built from a list of measured and predicted phases of these elements, in the same method. Most of those were relaxed by a learned potential and then loosely by DFT, which in a few left the potential's cell as it was.", "The formation energy leaves out zero-point energy, which matters with so much hydrogen.", "The cohesive energy is relative to free atoms, and not to free molecules.", "An organic compound can lie far above the hull and still keep, since its bonds change only over high barriers.", "The groups are judged by their atoms' distances, and leave out bonds to metals.", "A label such as H1 counts that element's sites, in the structure's order.", "The formation energy is relative to fcc Al, H₂ molecules, graphite and O₂ molecules.", "Our list of phases has no other structure of this formula, so none was compared.", "In a crystal of molecules, the gap in r²SCAN+rVV10 was typically 35 to 45% narrower than by G₀W₀ in our tests."], "values": {"formation_energy_eV_per_atom": -0.451, "energy_above_hull_meV_per_atom": 240, "cohesive_energy_eV_per_atom": 4.42, "band_gap_eV": 3.99, "gap_is_direct": true, "least_direct_gap_eV": 3.99, "density_g_per_cm3": 1.29, "volume_Å3_per_atom": 9.09, "magnetic_order": "none", "covalent_groups_of_non_metals_per_formula_unit": {"C9H15O6": 1, "CH3": 2}, "dimensions_of_bonding": 0, "is_polar": false, "nearest_neighbours_Å": {"H–C": 1.09, "C–O": 1.21, "Al–O": 1.87}, "neighbours": {"Al": "3 O (1 at 1.87, 1 at 1.93 and 1 at 2.11 Å) and 2 C at 1.98 Å [distorted AlO₃C₂ trigonal bipyramid]", "H1, H2, H3, H4, H5, H6, H7, H8, H9, H10, H11, H12, H13, H14, H15, H16, H17, H18, H19, H20 and H21": "1 C at 1.09 to 1.10 Å", "C1 and C6": "1 H at 1.09 to 1.10 Å, 1 O at 1.40 to 1.45 Å and 2 C at 1.51 to 1.52 Å", "C2 and C5": "2 O at 1.21 to 1.33 Å (124 to 125° apart) and 1 C at 1.51 to 1.52 Å", "C3 and C8": "3 H at 1.09 to 1.10 Å and 1 Al at 1.98 Å", "C4 and C7": "3 H at 1.09 Å and 1 C at 1.51 to 1.52 Å", "C9 and C11": "2 H at 1.09 to 1.10 Å (108 to 109° apart), 1 O at 1.41 to 1.45 Å and 1 C at 1.50 Å (O–C–C 109°)", "C10": "3 H (1 at 1.09 and 2 at 1.10 Å) and 1 O at 1.41 Å", "O1": "1 C at 1.23 Å and 1 Al at 2.11 Å (C–O–Al 112°)", "O2": "1 C at 1.40 Å and 2 Al at 1.87 and 1.93 Å", "O3, O5 and O6": "2 C at 1.31 to 1.45 Å (112 to 115° apart)", "O4": "1 C at 1.21 Å"}, "shortest_distances_of_other_pairs_Å": {"Al–Al": 2.99}, "lowest_mixture_of_other_formulas": [{"formula": "CH4", "space_group": "I-43m", "share_of_atoms": 0.385, "formation_energy_eV_per_atom": -0.258, "structure_is_from": "the Materials Project"}, {"formula": "H2O", "space_group": "R-3", "share_of_atoms": 0.231, "formation_energy_eV_per_atom": -1.067, "structure_is_from": "the Materials Project"}, {"formula": "C", "share_of_atoms": 0.205}, {"formula": "Al(OH)3", "space_group": "P2_12_12_1", "share_of_atoms": 0.179, "formation_energy_eV_per_atom": -1.926, "structure_is_from": "the Materials Project"}], "energy_above_that_mixture_meV_per_atom": 240}, "structure": {"cell": {"a": 8.023, "b": 8.784, "c": 12.209, "alpha": 70.6, "beta": 71.81, "gamma": 62.86}, "sites": [["Al", "2i", 0.0673, 0.1374, 0.4148], ["H", "2i", 0.038, 0.7916, 0.2706], ["H", "2i", 0.0761, 0.5816, 0.501], ["H", "2i", 0.0941, 0.5229, 0.651], ["H", "2i", 0.0856, 0.5879, 0.9346], ["H", "2i", 0.1641, 0.2273, 0.6218], ["H", "2i", 0.1478, 0.5464, 0.134], ["H", "2i", 0.1907, 0.1056, 0.7681], ["H", "2i", 0.2208, 0.7261, 0.0755], ["H", "2i", 0.2534, 0.6055, 0.5407], ["H", "2i", 0.3049, 0.909, 0.6324], ["H", "2i", 0.2897, 0.522, 0.3139], ["H", "2i", 0.3504, 0.5325, 0.0191], ["H", "2i", 0.4025, 0.1046, 0.2797], ["H", "2i", 0.3963, 0.1059, 0.425], ["H", "2i", 0.4101, 0.3474, 0.695], ["H", "2i", 0.3621, 0.773, 0.264], ["H", "2i", 0.4208, 0.9147, 0.3944], ["H", "2i", 0.4357, 0.0699, 0.8507], ["H", "2i", 0.4643, 0.3363, 0.2566], ["H", "2i", 0.4826, 0.1543, 0.9462], ["H", "2i", 0.4955, 0.6039, 0.6304], ["C", "2i", 0.0846, 0.6936, 0.9631], ["C", "2i", 0.088, 0.8481, 0.767], ["C", "2i", 0.1036, 0.6203, 0.568], ["C", "2i", 0.1142, 0.14, 0.698], ["C", "2i", 0.1209, 0.1902, -0.0058], ["C", "2i", 0.1507, 0.9749, 0.6632], ["C", "2i", 0.2091, 0.6208, 0.0541], ["C", "2i", 0.3481, 0.0583, 0.373], ["C", "2i", 0.4127, 0.1895, 0.8727], ["C", "2i", 0.4431, 0.4459, 0.2896], ["C", "2i", 0.4867, 0.3048, 0.7674], ["O", "2i", 0.0249, 0.2053, 0.24], ["O", "2i", 0.0493, 0.0085, 0.5772], ["O", "2i", 0.1611, 0.8012, 0.8612], ["O", "2i", 0.194, 0.0339, 0.0325], ["O", "2i", 0.2095, 0.2853, 0.91], ["O", "2i", 0.4668, 0.4517, 0.8017]], "relaxed_in": "r²SCAN+rVV10", "before_relaxation": {"source": "a measured one from the Crystallography Open Database", "space_group": "P-1", "cell": {"a": 8.107, "b": 8.956, "c": 12.516, "alpha": 70.75, "beta": 71.91, "gamma": 64.15}, "sites": [["Al", "2i", 0.0699, 0.1331, 0.4173], ["H", "2i", 0.0307, 0.802, 0.2802], ["H", "2i", 0.057, 0.6051, 0.5094], ["H", "2i", 0.0721, 0.5527, 0.6422], ["H", "2i", 0.0849, 0.6035, 0.9335], ["H", "2i", 0.1502, 0.2185, 0.6275], ["H", "2i", 0.1553, 0.5709, 0.1117], ["H", "2i", 0.168, 0.1142, 0.7573], ["H", "2i", 0.2001, 0.7411, 0.0608], ["H", "2i", 0.2215, 0.6206, 0.5447], ["H", "2i", 0.281, 0.9257, 0.6329], ["H", "2i", 0.3183, 0.513, 0.3082], ["H", "2i", 0.3301, 0.5765, 0.0087], ["H", "2i", 0.3799, 0.1001, 0.2902], ["H", "2i", 0.3908, 0.0963, 0.4166], ["H", "2i", 0.3939, 0.356, 0.7146], ["H", "2i", 0.397, 0.7485, 0.2624], ["H", "2i", 0.3978, 0.9304, 0.39], ["H", "2i", 0.4247, 0.0932, 0.8543], ["H", "2i", 0.4591, 0.3494, 0.2573], ["H", "2i", 0.4758, 0.1645, 0.9367], ["H", "2i", 0.4861, 0.5997, 0.651], ["C", "2i", 0.0798, 0.7032, 0.9557], ["C", "2i", 0.08, 0.8552, 0.7625], ["C", "2i", 0.0903, 0.6318, 0.5679], ["C", "2i", 0.1043, 0.1419, 0.6944], ["C", "2i", 0.1231, 0.1887, 0.0018], ["C", "2i", 0.1436, 0.9799, 0.6613], ["C", "2i", 0.2019, 0.6427, 0.0416], ["C", "2i", 0.344, 0.0552, 0.373], ["C", "2i", 0.4051, 0.1978, 0.8754], ["C", "2i", 0.4501, 0.4446, 0.2838], ["C", "2i", 0.4728, 0.3138, 0.7728], ["O", "2i", 0.028, 0.2011, 0.2438], ["O", "2i", 0.0485, 0.0078, 0.5757], ["O", "2i", 0.1516, 0.8132, 0.8545], ["O", "2i", 0.1984, 0.039, 0.0383], ["O", "2i", 0.2067, 0.2854, 0.9174], ["O", "2i", 0.4646, 0.4524, 0.8074]]}}, "measured": ["Measured at 100 K: a = 8.107 Å, b = 8.956 Å, c = 12.516 Å, α = 70.75°, β = 71.91° and γ = 64.15° (Organometallics, 2005; COD 4061523). The relaxed volume is 6.4% smaller. In the measured cell, the relaxed fractional coordinates put every atom but H within 0.21 Å of its measured place, and every H within 0.35 Å. A measured place of H is often rough, above all where it was found with X-rays, which hardly see H and put it too near the atom that it is bonded to."], "notes_on_the_results": {"notes": ["DFT reaches this structure both by itself and after a learned potential has taken the relaxation's first steps. No distortion of lower symmetry was looked for, except any that an order of spins or orbitals brings, so the crystal may be unstable against one.", "Its volume ends 6% smaller than in the measured structure from which it began. The calculation leaves out thermal and zero-point expansion.", "Through its 3 O, Al shares an edge with 1 Al. That count leaves out C.", "The strongest bonds, judged by their lengths, form separate Al₂H₄₂C₂₂O₁₂ groups, and the shortest contact between those is H–H at 2.13 Å. Between atoms other than H it is O–O at 3.08 Å.", "The Al(OH)₃ in the mixture lies 12 meV per atom below a measured form, which is in space group P2_1/c (COD 1200016).", "No moments survive from a start with parallel spins.", "The band gap is direct, at the zone-boundary point k = (0.5, 0, 0.5). The valence bands are as high at the zone-boundary point k = (0.5, 0, 0), to within 0.01 eV. Here k is in the reciprocal axes of the conventional cell."]}, "run_times": {"relaxation_and_ground_state": ["The learned potential PET-MAD, first guess at the structure, which DFT may not use (78 atoms): 36 s on 4 vCPUs (Intel Xeon).", "r²SCAN+rVV10 single point, 2 runs (78 atoms, 18 k-points, spin-polarised): 17 to 20 s each on 16 vCPUs.", "r²SCAN+rVV10 relaxation, 4 runs (78 atoms): from 18 s (12 k-points, 7 steps) to 47 s (12 k-points, 13 steps) on 16 vCPUs, summing to 2.4 min.", "r²SCAN+rVV10 single point with band energies, 2 runs (78 atoms, 18 k-points): 11 s (bands at 14 k-points) and 28 s (bands at 70 k-points) on 16 vCPUs (AMD EPYC).", "Together these used 61 vCPU-minutes."]}}